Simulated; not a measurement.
{"film": "amorphous InGaZnO₄ (cooled at 3 K/ps)", "defect": "one added H", "series": "Added H atoms in amorphous InGaZnO₄ (cooled at 3 K/ps), from site to site", "method": "Plane-wave PAW DFT in our DFT code, at the one k-point (¼, ¼, ¼) and at the film's own fixed lattice. r²SCAN found the structures, with the middle of a smooth cutoff at 330 eV in the searches and then at 540 eV. HSE06, DD-PBE0 and HISS are single points at those structures, at 510 eV. DD-PBE0 has 1/ε∞ = 0.275 of exact exchange, by the film's calculated ε∞, and HISS is a double range-separated hybrid. An even number of electrons was relaxed without spin, and then tested for a lower magnetic state in r²SCAN, but in the hybrids only at saddles with a narrow gap. \"HSE06, relaxed\" is no single point, but has each structure converged again in HSE06. At each charge DFT relaxed starting structures about the site, and for a full shell that stayed there a learned potential proposed more. The lowest form at the site was taken, which needn't be the lowest in the cell. Where hops were searched, it then settled, step by step, into any lower minimum that it reaches with its electrons kept, either over less than 0.2 eV or, if that minimum is no hop away, by a way no higher than its lowest hop. Values are for the settled form unless they say otherwise. H was searched throughout one sphere, of radius 3.5 Å about an O, so its forms lie at different places. At +1 it's a hydroxyl. At −1 it was searched as H⁻ on metal, and separately as a hydroxyl beside two electrons that metals trap within 4.2 Å of the H, and a level takes the lower of those in each method unless it says otherwise. That second search mostly began by drawing two metals together as the O between them made way. It had no learned potential, hops or settling, so how fast its form arises is unknown, and charge 0 wasn't started from it. A formation energy has the Fermi level at the conduction edge, counts O from ½O₂ and H from ½H₂ at rest, and has Kumagai and Oba's correction for a charge's images. A level (q/q′) is the Fermi level at which those charges tie. Levels are counted from the same method's conduction edge in the perfect cell, with its atoms at rest, so a negative one is in the gap and a positive one in the band. That edge is at Γ, from a 2×2×2 mesh. Electrons that spread over more than a quarter of the atoms are the band's, and give no value. Atoms' shares and charges, lengths and harmonic wavenumbers are r²SCAN's. A free energy adds the ideal gas and three modes for each atom that comes or goes, and no other change in the film's vibrations or edges. To see whether the glass itself had relaxed, each full shell's form was undone, with any missing O put back in the best of up to 25 holes. A form one hop away wasn't, and may include such a gain. It's the end of one of the lowest few hops, and others may end lower. In, Ga and Zn count as bonded to O within 2.65, 2.35 and 2.5 Å, and to H within 2.45, 2.2 and 2.25. A bond to O is broken or made if it passes that by 0.15 Å on both sides. Coordinates are in Å from the O, the vacant site, the H or the middle of two H.", "film's_making": "The film is modelled by 8 cubic, periodic and stoichiometric cells of 168 atoms, with no surface and no hydrogen of their own. A learned potential cooled each from a melt, at 3 K/ps from 1,900 to 700 K, at no pressure. r²SCAN relaxed the cells to zero pressure, though a cube keeps a shear stress of about 1 GPa, and aged them: it put a vacancy (neutral, and +2) or a proton at each O, or a hydride beside each metal atom, relaxed, undid that and relaxed again, and kept any form that was over 0.04 eV lower with no O–O or metal–metal bond. A wider search can still find lower ones. A sputtered or ALD film isn't made so, and its structure may differ.", "known_errors": "At 34 sites r²SCAN's search was repeated with twice the effort and another seed. Of their 60 forms, 49 kept their energy within 0.05 eV. Seven came out lower, by up to 0.4 eV (about 30% of r²SCAN's gap), and four higher, by up to 0.75. Forms in five compositions were relaxed again in cells eight times as large, in r²SCAN at the lower cutoff and with no new search. Some bare vacancies then gave their electrons to the band, and fell by 0.4 to 1.5 eV (30% of r²SCAN's gap or more), so the small cell can hold forms that a film wouldn't. They were all three neutral ones whose filled level lay within 0.3 eV of the conduction edge, three of 13 from there to 0.7, and seven of nine at +1 within 0.6, but none of 13 deeper forms. With electrons kept at the defect, 39 levels moved by 0.05 eV (root mean square; 4% of that gap), and 81 formation energies by 0.06, but 20 others, in which more than five atoms move over 0.5 Å, by 0.18 (15%). At the same structures, 16 r²SCAN levels differed in VASP by 0.04 eV, and 40 formation energies by 0.07 (root mean squares; 3 and 5% of the gap). From each method's conduction edge, 29 levels lay on average 0.57 eV higher in r²SCAN than in the RPA with G₀W₀'s edge, and 0.40 higher in HSE06 (19 and 14% of G₀W₀'s gap). DD-PBE0's and HISS's differed from the RPA's by 2 and 5% of it (root mean squares), though their gaps are 17% wider. Those tests were made before the hydroxyl was searched at −1. With about twice the starts its energy stayed within 0.05 eV at 17 of 24 sites, fell at six, by up to 0.3 eV (about 25% of r²SCAN's gap), and rose at one, by 0.4. A site then also starts from the whole cell's other minima, which lowered about one in eight, by a median of 0.3 eV and up to 1.2. Others may be missed by as much. In cells eight times as large, 20 forms with two electrons trapped beside one H were relaxed again too. Five of the nine whose filled level lay over r²SCAN's conduction edge or within 0.3 eV of it gave them to the band, but none of 11 deeper ones. With their electrons kept, their levels moved by 0.05 eV (root mean square; 3% of r²SCAN's gap). With the hydroxyl, 13 r²SCAN levels differed in VASP by 0.02 eV (2% of the gap), and 11 lay on average 0.57 eV over the RPA's, HSE06's 0.36 over, DD-PBE0's 0.04 under and HISS's 0.06 over (19, 12, 1 and 2% of G₀W₀'s gap). The correction for images puts its whole charge at the H, which by a model of two point charges lowers its level by about 0.02 eV.", "lab_check": "We found no measured thermodynamic level or formation energy of this defect in an amorphous film, so those and their trends with composition are unchecked. r²SCAN and HSE06 make H a shallow donor in crystalline ZnO, In₂O₃ and β-Ga₂O₃, as H or muonium is observed to be, while DD-PBE0 and HISS put its (+1/−1) level 0.3 eV under β-Ga₂O₃'s conduction edge. In dense amorphous InGaZnO₄ each method makes the lowest H⁺ stabler than the lowest H⁻ up to the conduction edge, in all eight cells, and in HSE06 no neutral atom was stable at any of 58 sites, as measured carriers and muons imply. A hydroxyl beside two trapped electrons, which was searched after that check, is stabler than the cell's lowest H⁺ at the edge in one of them in DD-PBE0 and HISS, and in none in r²SCAN or HSE06. With no bar set, H⁻'s filled level there (at the 50 or so sites where it stood out from the valence band) was on average 27% shallower in HSE06 than a measured state that grows with H but may be OH's, and 3 to 6% deeper in HISS and DD-PBE0. Five of hydrogen's harmonic wavenumbers in crystalline ZnO and In₂O₃ were 5.3% from measured ones in r²SCAN (root mean square, with the stretches' anharmonicity taken out), which just misses our bar of 5%. HSE06's gap of amorphous InGaZnO₄ is 21% under measured ones, and DD-PBE0's and HISS's are 8 to 9% over.", "cell": {"atoms": "In24 Ga24 Zn24 O96", "side_Å": 12.85, "film's_density_g/cm³": 5.88}, "site": "cell 3, site 115, an O that was chosen at random, apart from its cell's others", "cell's_gap_eV": {"r²SCAN": 1.47, "HSE06": 2.58, "DD-PBE0": 3.52, "HISS": 3.5, "HSE06, relaxed": 2.67}, "calculated_static_permittivity_in_the_correction": 12.8, "charges": [{"charge": "+1", "starting_structures": "54, of which 15 went to another place or bonding", "hydrogen_is": "a hydroxyl", "hydrogen": [{"nearest_O_Å": 0.976, "next_O_Å": 1.93, "between_those_O_Å": 2.7, "nearest_O's_metals": "In at 2.22 Å (6 O), In at 2.25 Å (6 O), Zn at 2.32 Å (5 O)", "Bader_charge_e": 0.6}], "from_the_chosen_site_Å": 3.24, "film's_change": {"furthest_move": "O by 0.46 Å", "bonds_broken": "1 Ga–O", "bonds_made": "1 Zn–O"}, "atoms_within_3.5_Å_xyz": "H 0.00 0.00 0.00; O 0.36 -0.83 -0.38; O -1.29 0.42 1.37; Zn -1.45 -1.50 0.91; O -0.94 2.13 -1.16; In 1.75 -1.60 1.20; In 1.75 -0.44 -2.07; In -0.88 2.48 1.09; O 2.09 1.54 -1.28; Zn -1.38 0.65 -2.64; O 1.58 -0.17 2.75; O -0.01 -2.53 1.94; O 3.13 -0.86 -0.36; O 1.09 2.46 1.86; Ga 0.78 2.76 -1.68; Ga -0.96 -2.52 -2.00; O 0.46 0.90 -3.23; O -1.64 -3.00 -0.36; O -2.09 -1.11 -2.52", "H's_wavenumbers_cm⁻¹": [3545, 808, 797], "formation_energy_eV": {"r²SCAN": -0.85, "HSE06": -0.7, "DD-PBE0": -0.32, "HISS": -0.43, "HSE06, relaxed": -0.67}, "of_which_the_images'_correction_in_r²SCAN_eV": 0.1, "to_add_for_a_free_energy_eV": {"for its H, against 0.05 bar of H₂": {"100 °C": 0.44, "250 °C": 0.56}}}, {"charge": "0", "searched_without": "any start from the hydroxyl beside trapped electrons, which with one electron may be a form too, and the lowest", "starting_structures": "2, of which 1 gave electrons to the conduction band", "hydrogen_is": "H on metal", "hydrogen": [{"nearest_O_Å": 2.236, "its_metals": "In at 2.02 Å (5 O), Ga at 2.13 Å (5 O)", "Bader_charge_e": -0.11}], "from_the_chosen_site_Å": 2.44, "film's_change": {"furthest_move": "O by 0.79 Å", "move_over_0.5_Å": "3 O, 1 Zn and 1 Ga", "bonds_broken": "1 In–O and 1 Zn–O", "bonds_made": "1 In–O, 2 Ga–O and 1 Zn–O"}, "formation_energy_eV": {"r²SCAN": 2.49, "HSE06": 2.73, "DD-PBE0": 2.77, "HISS": 3.01}}, {"charge": "−1", "searched_as": "H⁻ on metal", "starting_structures": "45, of which 10 went to another place or bonding and 11 gave electrons to the conduction band", "hydrogen_is": "H on metal", "hydrogen": [{"nearest_O_Å": 2.447, "its_metals": "In at 1.79 Å (5 O), Ga at 2.14 Å (5 O)", "Bader_charge_e": -0.44}], "from_the_chosen_site_Å": 2.29, "film's_change": {"furthest_move": "O by 0.84 Å", "move_over_0.5_Å": "3 O, 1 Zn and 1 Ga", "bonds_broken": "2 In–O and 1 Zn–O", "bonds_made": "1 In–O, 2 Ga–O and 1 Zn–O"}, "atoms_within_3.5_Å_xyz": "H 0.00 0.00 0.00; In -0.41 -1.67 -0.50; Ga 0.63 1.69 1.15; O -1.26 1.36 1.59; O -0.23 2.38 -0.62; O 1.53 0.06 -2.04; O 1.81 -1.87 0.04; Ga 2.55 -0.24 -0.49; O -2.45 -0.47 -0.86; O -0.41 -1.91 1.87; O 2.31 1.39 0.30; Ga -0.86 -0.25 2.63; Ga 0.82 1.81 -2.02; O 0.98 0.49 2.62; In -2.24 1.71 -0.39; O -0.48 -1.88 -2.70; Ga 1.34 -2.65 1.76", "H's_wavenumbers_cm⁻¹": [1563, 864, 722], "highest_filled_Kohn–Sham_level_with_over_8%_on_H,_where_near_or_over_the_valence_edge_eV": {"r²SCAN": -1.33, "HSE06": -2.18, "DD-PBE0": -3.09, "HISS": -3.01, "HSE06, relaxed": -2.26}, "formation_energy_eV": {"r²SCAN": 1.39, "HSE06": 1.26, "DD-PBE0": 0.87, "HISS": 1.07, "HSE06, relaxed": 1.16}, "of_which_the_images'_correction_in_r²SCAN_eV": 0.11, "to_add_for_a_free_energy_eV": {"for its H, against 0.05 bar of H₂": {"100 °C": 0.31}}}, {"charge": "−1", "searched_as": "a hydroxyl beside two trapped electrons", "starting_structures": "99, of which 33 gave electrons to the conduction band, 15 went to another place or bonding and 9 trapped their charge elsewhere in the film. The structure given was relaxed from a minimum of another search in this cell", "hydrogen_is": "a hydroxyl", "hydrogen": [{"nearest_O_Å": 1.011, "next_O_Å": 1.54, "between_those_O_Å": 2.54, "nearest_O's_metals": "Ga at 1.85 Å (4 O), Zn at 2.07 Å (4 O)", "Bader_charge_e": 0.65}], "trapped_electrons": {"of_the_highest_filled_level": "In with 3 O has 33% (and gains 0.95 e), In with 5 O has 5% (and gains 0.11 e)", "closest_of_those_metals": "In–In at 3.03 Å, against 3.69 in the perfect film"}, "from_the_chosen_site_Å": 3.31, "film's_change": {"furthest_move": "Ga by 1.51 Å", "move_over_0.5_Å": "3 Ga, 7 O, 3 In and 1 Zn", "bonds_broken": "4 In–O, 5 Ga–O and 2 Zn–O", "bonds_made": "2 In–O, 2 Ga–O and 1 Zn–O"}, "atoms_within_3.5_Å_xyz": "H 0.00 0.00 0.00; O 0.23 -0.88 -0.43; O -0.26 1.44 0.47; Ga 1.83 -0.78 -1.36; Zn -1.44 -2.08 -0.67; Ga -1.30 2.18 -0.75; O -2.65 -0.81 0.15; O -0.42 -1.20 2.72; In 1.08 2.58 1.50; O -0.88 1.97 -2.53; O 2.59 1.21 1.71; O 2.28 0.60 -2.49; O 3.36 -0.82 -0.33", "H's_wavenumbers_cm⁻¹": [2791, 1220, 997], "trapped_electrons'_Kohn–Sham_level_eV": {"r²SCAN": -0.23, "HSE06": -0.78, "DD-PBE0": -1.6, "HISS": -1.25, "HSE06, relaxed": -0.84}, "formation_energy_eV": {"r²SCAN": 1.15, "HSE06": 0.74, "DD-PBE0": 0.32, "HISS": 0.32, "HSE06, relaxed": 0.7}, "of_which_the_images'_correction_in_r²SCAN_eV": 0.09, "relaxed_at_+1,_in_r²SCAN_at_the_lower_cutoff": {"over_the_form_given_at_+1_eV": 0.55, "film's_furthest_atom_from_its_first_place_Å": 1.29}}], "level_(+1/−1)_from_the_conduction_edge_eV": {"r²SCAN": 1.0, "HSE06": 0.72, "DD-PBE0": 0.32, "HISS": 0.37, "HSE06, relaxed": 0.68}, "that_level_with_each_form_at_−1_eV": {"searched as H⁻ on metal": {"r²SCAN": 1.12, "HSE06": 0.98, "DD-PBE0": 0.6, "HISS": 0.75, "HSE06, relaxed": 0.91}, "searched as a hydroxyl beside two trapped electrons": {"r²SCAN": 1.0, "HSE06": 0.72, "DD-PBE0": 0.32, "HISS": 0.37, "HSE06, relaxed": 0.68}}, "stable_charge_at_the_conduction_edge,_before_any_hop": {"r²SCAN": "+1", "HSE06": "+1", "DD-PBE0": "+1", "HISS": "+1", "HSE06, relaxed": "+1"}, "those_methods_agree_on_it": true, "repeats": [{"method": "Exact exchange with RPA correlation in our DFT code, on r²SCAN's orbitals, with a screening cutoff of 200 eV and at the same k-point and structures. The program warns of so coarse a mesh, but in one InGaZnO₄ cell a 2×2×2 one moved a level and two barriers by under 0.01 eV (about 1% of a barrier). The gap and the edge are G₀W₀'s, on r²SCAN, with a 2×2×2 mesh and a screening cutoff of 100 eV, and the images' correction is r²SCAN's.", "cell's_gap_eV": 3.08, "level_(+1/−1)_with_the_first_form_at_−1,_from_the_conduction_edge_eV": 0.53}], "notes": ["At charge 0, in relaxed HSE06, the electrons lie in the conduction band, so there is no value.", "At charge 0, the program warns of gap_may_close in relaxed HSE06.", "At charge 0, relaxing in HSE06 led to another structure, with a move of 1.2 Å, so that has no value.", "In the first form at −1, the film doesn't go back once the defect is undone, but in r²SCAN stays 0.17 eV over where it began.", "In the second form at −1, in r²SCAN, the highest filled level lies over the conduction edge or within 0.3 eV of it, so in a larger cell the band may take its electrons.", "In the second form at −1, the film doesn't go back once the defect is undone, but in r²SCAN stays 0.54 eV over where it began."], "note_on_the_runs": "A run of rough relaxations has up to four, with the time of all and the steps of the longest.", "run_times": ["rough r²SCAN relaxations of a search, in our DFT code, 31 runs (168 to 169 atoms): 49 to 469 s each on 8 vCPUs (AMD EPYC, Intel Xeon).", "relaxations with a learned potential, and not DFT, 2 runs (169 atoms): 7 s each on one shared H100.", "r²SCAN relaxation and single point, in our DFT code, 7 runs (168 to 169 atoms): 146 to 279 s each on 8 vCPUs (AMD EPYC).", "single points in HSE06, DD-PBE0, HISS, with the search for lower states, in our DFT code, 4 runs (168 to 169 atoms): 37 to 75 s each on one H200.", "HSE06 relaxation and single point, in our DFT code, 4 runs (168 to 169 atoms): 23 to 74 s each on one H200.", "r²SCAN force constants by finite differences, in our DFT code, 3 runs (169 atoms): 159 to 410 s each on 8 vCPUs (AMD EPYC).", "the molecule H₂ in each method, in our DFT code (2 atoms): 149 s on 8 vCPUs (AMD EPYC).", "rough r²SCAN relaxations of a search, in our DFT code, 28 runs (168 to 169 atoms): 81 to 2,444 s each on 4 vCPUs (AMD EPYC, Intel Xeon).", "single points in HSE06, DD-PBE0, HISS, with the search for lower states, in our DFT code (169 atoms): 52 s on one H100.", "HSE06 relaxation and single point, in our DFT code (169 atoms): 37 s on one H100.", "single point with r²SCAN, then GW, in our DFT code (168 atoms): 36 s on one H200.", "single point with r²SCAN, then the RPA, in our DFT code, 2 runs (169 atoms): 89 to 90 s each on one H200.", "single points in r²SCAN, HSE06, DD-PBE0, HISS, with the search for lower states, in our DFT code (168 atoms): 117 s on one H200.", "single points in HSE06, with the search for lower states, in our DFT code (168 atoms): 40 s on one H200."]}